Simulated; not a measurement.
{"formula": "SrWO4", "space_group": "P4/nbm", "property": "point defect", "of": {"defect": "Nb on W's site"}, "method": {"name": "DD-RSH-CAM supercell at one k-point, with the atoms held where r²SCAN left them after a search in PBEsol, and corrected for its size", "program": "VASP 6.6.1, with our DFT code for the band gap and the permittivities, and pydefect 0.10.1 for the correction", "known_error": "Four deep acceptors' levels were 0.4 to 1.2 eV deeper than measured."}, "notes": ["Charges from +1 to −1 were calculated, in a supercell of 48 atoms whose images lie 9.7 Å apart. There, at one mean-value k-point, away from Γ, VASP relaxed twelve defect structures with PBEsol, and then, with r²SCAN, the best at each charge that the defect held. A relaxation stops, often at its first step in the second functional, once it is predicted to gain under 4 meV more in the first or 8 meV in the second, and that gain is counted. One that runs out of steps may have up to 50 meV left. The size correction (after Kumagai and Oba) uses a static permittivity of 8.8 to 9.4 by axis.", "Where Nb has a partly filled d or f shell, its levels are less sure, since its structures and spins come from semilocal functionals, and a hybrid too can misplace such a shell.", "This Nb has no valence electron left to give once the defect's charge is −1, so at +1 the further holes are on the host's atoms. Only the nearest neighbours are listed, so longer bonds may be left out.", "The remaining notes are on the crystal's structure and ground state.", "In a wide-gap oxide of Ti, V, Nb, Ta, Mo or W, the gap in r²SCAN is typically 0 to 15% below the measured edge of absorption, by our tests."], "caution": "Some of these results are doubtful; see the notes after them.", "structure": {"origin_choice": 2, "cell": {"a": 5.864, "c": 5.079}, "sites": [["Sr", "2a", 0.25, 0.25, 0], ["W", "2d", 0.75, 0.25, 0.5], ["O", "8m", 0.0825, 0.9175, 0.2777]], "relaxed_in": "r²SCAN", "starting_structure": "a guess, made by putting other elements into another crystal's structure, and relaxing or resizing it with learned potentials"}, "values": {"host_band_gap_eV": 7.12, "stable_charges": [1, -1], "transition_levels": [{"charges": "+1/-1", "above_valence_band_eV": 3.01, "below_conduction_band_eV": 4.12}]}, "ground_state": {"method": "r²SCAN", "program": "our DFT code", "energy_above_hull_meV_per_atom": 46, "magnetic_order": "none"}, "notes_on_the_results": {"notes": ["VASP then ran DD-RSH-CAM on three of the defect's structures and on the perfect cell, with the atoms held. Those are the states that were stable in r²SCAN or might become so, with any other spin that lay lowest in PBEsol but that neither of the two could hold, and the hybrid hasn't tested any other charge. The valence-band top is the perfect cell's highest level, moved by r²SCAN's step from its k-point to the true top, and the gap of 7.1 eV is DD-RSH-CAM's by our DFT code. These values leave out spin–orbit coupling, which narrows the ground state's gap by 0.03 eV. DD-RSH-CAM's share of exact exchange falls from 100% at short range to 29% at long range, which is the inverse of the crystal's electronic permittivity, and is half way between at 0.3 Å. Where a band edge is made of d levels whose shell isn't full, DD-RSH-CAM's gap can be far too wide: by 1 to 3 eV in the monoxides from MnO to NiO (Liu et al., 2020, J. Phys.: Condens. Matter 32, 015502). In our tests it is 0.7 eV too wide in TiO₂, whose shell is empty, and in LiCoO₂, whose cobalt has no moment, it is 6.5 eV where HSE06 gives 4.2.", "As the Fermi level rises through the gap, the defect's charge goes from +1 to −1. (+1/−1) lies 3.01 eV above the valence-band top and 4.12 eV below the conduction-band bottom. It takes more than one electron at once (negative U), and there the charge 0 lies 0.24 eV higher.", "Counting from the valence-band top, the study from r²SCAN's energies, in HSE06's gap of 5.3 eV, has (+1/−1) at 1.64 eV. That puts (+1/−1) 3.70 eV below HSE06's conduction-band bottom.", "At a charge of −1, it has 4 O at 1.87 to 1.93 Å, where W had 4 O at 1.79 Å. At a charge of +1, it has 4 O at 1.82 to 2.05 Å, where W had 4 O at 1.79 Å, and lies 0.4 Å off the site, and 4 O atoms have moved 0.7 to 0.8 Å off their sites, and two O have formed a bond of 1.48 Å.", "At a charge of 0, DD-RSH-CAM leaves a force of 1.3 eV/Å, net of any in the perfect cell, on an atom of a localised state that misses being stable by 0.24 eV, so that state might gain up to some tenths of an eV by relaxing.", "The remaining notes are on the crystal's structure and ground state.", "The crystal's relaxation began in space group P2/c with 12 atoms in the primitive cell, and ended within 0.03 Å of the higher symmetry of space group P4/nbm.", "The crystal lies 46 meV per atom above another structure of this formula, one from the Materials Project in space group I4_1/a."]}, "run_times": {"this_property": ["Our DFT code, r²SCAN DFPT permittivity and Born charges with their ground state (12 atoms, 48 k-points, further k-points of its own for the field's response): 16 s on 4 vCPUs (AMD EPYC).", "Our DFT code, RPA@r²SCAN dielectric matrix at one q-point with its ground state (12 atoms, 2 k-points, 729 empty bands, 150 eV screening cutoff): 11 s on 16 vCPUs (AMD EPYC).", "Our DFT code, DD-RSH-CAM single point (12 atoms, 36 k-points): 22 s on 16 vCPUs (AMD EPYC).", "Our DFT code, DD-RSH-CAM's screened stand-in single point with band energies (12 atoms, 36 k-points, bands at 1 k-point): 24 s on 16 vCPUs (AMD EPYC).", "Our DFT code, r²SCAN single point (12 atoms, 48 k-points): 6 s on 4 vCPUs (AMD EPYC).", "Our DFT code, HSE06 single point with band energies (12 atoms, 36 k-points, bands at 1 k-point): 20 s on 16 vCPUs (AMD EPYC).", "Our DFT code, r²SCAN single point with band energies (12 atoms, 108 k-points, bands at 4 k-points): 7 s on 4 vCPUs (AMD EPYC).", "Our DFT code, r²SCAN DFPT Γ-point phonons, permittivity and Born charges with their ground state (12 atoms, 48 k-points, further k-points of its own for the field's response): 15 s on 16 vCPUs (AMD EPYC).", "pydefect, finite-size charge corrections, 12 runs: 2 to 3 s each on 4 vCPUs (AMD EPYC), summing to 29 s.", "Its runs, timed or not, include those on the perfect crystal, and the semilocal search for the defect's structures."]}}